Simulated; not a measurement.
{"series": "The step along [1-11] between (110) terraces, on the (4 3 -1) faces of B2 crystals", "what_changes": "the crystal", "about": "These values are gathered from the members' own records, and the series may have further members that aren't given here. A pair of members is compared in the methods that have both. The methods disagree on it if two put it in opposite orders, each by more than any stated margin, and it's otherwise too close to tell if one is within that margin. Signs are counted likewise. A percentage is null where the mean size is within the margin. Agreement between methods doesn't show that they're right.", "quantities": [{"quantity": "the step's energy, in meV/Å", "methods_and_checks": ["Single points in VASP on PBEsol's structures, each stretched to the method's own bulk lattice, at 0 K and with no reconstruction. The slabs are about 18 Å thick, with 0.3 eV of smearing. The method missed our check against 13 measured step energies: r²SCAN+rVV10 was within 20% on Cu, Ag, Pt and Pb, but far off on TiN(111) and Nb(110). Its dipoles were 28% and 76% under two measured ones."], "members": [{"member": "NiAl", "r²SCAN+rVV10": 150.9, "PBEsol": 140.3, "RPBE": 116.7, "LDA": 144.3}, {"member": "RuAl", "note": "In r²SCAN+rVV10, spin lowers the thinner slab by 26 meV for each period of step, so that method's values, which are without spin, aren't of its lowest state. The other methods weren't tried with spin.", "r²SCAN+rVV10": 167.8, "PBEsol": 160.2, "RPBE": 139.3, "LDA": 163.5}], "agreement": {"margin": 3.0, "all methods": {"on_each_member's_sign": {"agree": 2, "disagree": 0}, "on_each_pair's_order": {"agree": 1, "disagree": 0}}, "PBEsol against r²SCAN+rVV10": {"on_each_member's_sign": {"agree": 2, "disagree": 0}, "on_each_pair's_order": {"agree": 1, "disagree": 0}, "mean_difference": -9.1, "mean_absolute_difference_as_percent_of_the_mean_size": 5.7, "mean_absolute_difference_in_changes_between_members_as_percent_of_their_mean_size": 17.8}, "RPBE against r²SCAN+rVV10": {"on_each_member's_sign": {"agree": 2, "disagree": 0}, "on_each_pair's_order": {"agree": 1, "disagree": 0}, "mean_difference": -31.4, "mean_absolute_difference_as_percent_of_the_mean_size": 19.7, "mean_absolute_difference_in_changes_between_members_as_percent_of_their_mean_size": 33.7}, "LDA against r²SCAN+rVV10": {"on_each_member's_sign": {"agree": 2, "disagree": 0}, "on_each_pair's_order": {"agree": 1, "disagree": 0}, "mean_difference": -5.45, "mean_absolute_difference_as_percent_of_the_mean_size": 3.4, "mean_absolute_difference_in_changes_between_members_as_percent_of_their_mean_size": 13.6}}}, {"quantity": "the step's dipole, in debye for each period", "methods_and_checks": ["Single points in VASP on PBEsol's structures, each stretched to the method's own bulk lattice, at 0 K and with no reconstruction. The slabs are about 18 Å thick, with 0.3 eV of smearing. The method missed our check against 13 measured step energies: r²SCAN+rVV10 was within 20% on Cu, Ag, Pt and Pb, but far off on TiN(111) and Nb(110). Its dipoles were 28% and 76% under two measured ones."], "members": [{"member": "NiAl", "r²SCAN+rVV10": 0.187, "PBEsol": 0.174, "RPBE": 0.158, "LDA": 0.167}, {"member": "RuAl", "note": "In r²SCAN+rVV10, spin lowers the thinner slab by 26 meV for each period of step, so that method's values, which are without spin, aren't of its lowest state. The other methods weren't tried with spin.", "r²SCAN+rVV10": 0.09, "PBEsol": 0.087, "RPBE": 0.08, "LDA": 0.085}], "agreement": {"margin": 0.02, "all methods": {"on_each_member's_sign": {"agree": 2, "disagree": 0}, "on_each_pair's_order": {"agree": 1, "disagree": 0}}, "PBEsol against r²SCAN+rVV10": {"on_each_member's_sign": {"agree": 2, "disagree": 0}, "on_each_pair's_order": {"agree": 1, "disagree": 0}, "mean_difference": -0.008, "mean_absolute_difference_as_percent_of_the_mean_size": 5.8, "mean_absolute_difference_in_changes_between_members_as_percent_of_their_mean_size": 10.3}, "RPBE against r²SCAN+rVV10": {"on_each_member's_sign": {"agree": 2, "disagree": 0}, "on_each_pair's_order": {"agree": 1, "disagree": 0}, "mean_difference": -0.0195, "mean_absolute_difference_as_percent_of_the_mean_size": 14.1, "mean_absolute_difference_in_changes_between_members_as_percent_of_their_mean_size": 19.6}, "LDA against r²SCAN+rVV10": {"on_each_member's_sign": {"agree": 2, "disagree": 0}, "on_each_pair's_order": {"agree": 1, "disagree": 0}, "mean_difference": -0.0125, "mean_absolute_difference_as_percent_of_the_mean_size": 9.0, "mean_absolute_difference_in_changes_between_members_as_percent_of_their_mean_size": 15.5}}}]}